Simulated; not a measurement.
{"formula": "FeGaF6", "space_group": "R-3", "property": "dielectric response", "method": {"name": "r²SCAN+U (U = 2.5 eV on Fe) finite displacements for the vibrations and the Born charges, by forces and Berry phases, and HSE06 perturbation theory for the electronic permittivity, at 0 K, in its magnetic order and averaged over that order's domains", "program": "dft", "known_error": "In our tests of this method on magnetic insulators in which HSE06 gave a value, most of them with a U, the electronic permittivity was typically 5% from the measured one (12 crystals, whose mean errors reached 10%), and the static one typically 7% (15, many measured at room temperature, whose mean errors reached 21%)."}, "notes": ["Perturbation theory here doesn't take r²SCAN with spin, so the electronic permittivity is HSE06's, on the same structure.", "The indices and the reflectance, at normal incidence, hold well below the gap and above the vibrations, and the polarisability is by Clausius and Mossotti's relation. A single permittivity is a mean over directions, and the single index and the reflectance follow from the mean electronic permittivity. The principal indices are listed lowest first, and the birefringence is their spread.", "Tensors have x along a and y in the plane of a and b, and a Born tensor is that of the atom at its site's listed position, with a row for each direction of the field.", "The listed frequencies are harmonic, at Γ and transverse, with each degenerate set given once. Stability away from Γ wasn't calculated.", "The remaining notes are on the crystal's structure and ground state.", "In our tests on five chlorides and bromides, the gap in r²SCAN with a U was up to 1.5 eV too narrow. We have tested no fluoride, whose gap may be several eV too narrow.", "r²SCAN+U can choose the wrong magnetic order, or give one to a crystal that really has none."], "values": {"static_permittivity": 7.17, "electronic_permittivity": 2.35, "ionic_permittivity": 4.83, "refractive_index": 1.53, "principal_refractive_indices": [1.527, 1.527, 1.542], "birefringence": 0.015, "reflectance_below_the_gap": 0.044, "electronic_polarisability_Å3_per_formula_unit": 7.14, "static_permittivity_tensor": [[6.86, 0, 0], [0, 6.86, 0], [0, 0, 7.8]], "electronic_permittivity_tensor": [[2.33, 0, 0], [0, 2.33, 0], [0, 0, 2.38]], "born_charges_e": [{"site": "Fe", "mean": 3.53, "tensor": [[3.49, -0.31, 0], [0.31, 3.49, 0], [0, 0, 3.61]]}, {"site": "Ga", "mean": 3.45, "tensor": [[3.38, 0.45, 0], [-0.45, 3.38, 0], [0, 0, 3.59]]}, {"site": "F", "mean": -1.16, "tensor": [[-1.39, -0.35, 0.6], [-0.3, -0.9, 0.3], [0.6, 0.31, -1.2]]}], "infrared_active_frequencies_cm-1": [178, 210, 214, 215, 368, 377, 525, 534], "permittivity_that_each_adds": [0.45, 1.34, 0.06, 1.54, 0.43, 0.0, 0.4, 0.6], "other_optical_frequencies_cm-1": [133, 224, 292, 318, 421, 649], "highest_polar_longitudinal_frequency_cm-1": 669}, "structure": {"cell": {"a": 5.016, "c": 13.287}, "sites": [["Fe", "3a", 0, 0, 0], ["Ga", "3b", 0, 0, 0.5], ["F", "18f", 0.005, 0.3865, 0.2489]], "relaxed_in": "r²SCAN+U (U = 2.5 eV on Fe)", "starting_structure": "a calculated one from the Alexandria database"}, "ground_state": {"method": "r²SCAN+U", "program": "dft", "energy_above_hull_meV_per_atom": 7, "magnetic_order": "antiferromagnetic"}, "notes_on_the_results": {"notes": ["Of the 4.83 that the ions add to the mean permittivity, 1.54 comes from the vibration at 215 cm⁻¹ (kinetic energy 44% F, 29% Ga and 28% Fe), 1.34 from that at 210 cm⁻¹ (66% F, 20% Fe and 14% Ga) and 0.60 from that at 534 cm⁻¹ (89% F). The lowest vibration that adds 0.1 or more is at 178 cm⁻¹ (95% F), and adds 0.45. The polar vibrations' mean frequency, weighted by what each adds and taken over inverse squares, is 237 cm⁻¹.", "The lowest optical vibration's kinetic energy is 100% F, and the highest one's 100% F.", "The structure's symmetry forbids piezoelectricity.", "For comparison, the crystal was relaxed again and calculated wholly in PBEsol, with a U of 3.5 eV on Fe. Its volume there is 2.8% larger. Its gap on the k-mesh is then 3.12 eV. That gives a mean electronic permittivity of 2.67 and a static one of 8.20, with the lowest vibration at 114 cm⁻¹. That relaxation, and any run in PBEsol with phonons or Berry phases, count in this record's times, but not in its values."]}, "run_times": {"this_property": ["r²SCAN+U finite-difference Γ-point phonons with their ground state (16 atoms, 60 k-points, spin-polarised): 7.2 min on 16 vCPUs (Intel Xeon).", "r²SCAN+U single point with Berry-phase polarisation, 25 runs (16 atoms, 100 k-points, spin-polarised): 8 to 29 s each on 16 vCPUs, summing to 8.2 min.", "HSE06 single point (16 atoms, 18 k-points, spin-polarised): 32 s on 16 vCPUs (AMD EPYC).", "HSE06 DFPT permittivity and Born charges with their ground state (16 atoms, 18 k-points, further k-points of its own for the field's response, spin-polarised): 4.4 min on 16 vCPUs (Intel Xeon).", "PBEsol+U single point (16 atoms, 60 k-points, spin-polarised): 18 s on 4 vCPUs (AMD EPYC).", "PBEsol+U single point (16 atoms, 192 k-points, spin-polarised): 13 s on 16 vCPUs (AMD EPYC).", "PBEsol+U relaxation (16 atoms, 60 k-points, spin-polarised, 6 steps): 9 s on 16 vCPUs (AMD EPYC).", "PBEsol+U single point with band energies, 2 runs (16 atoms, 192 k-points, spin-polarised): 12 s (bands at 14 k-points) and 19 s (bands at 134 k-points) on 16 vCPUs (AMD EPYC).", "PBEsol+U DFPT Γ-point phonons, permittivity and Born charges with their ground state (16 atoms, 54 k-points, further k-points of its own for the field's response, spin-polarised): 68 s on 16 vCPUs (Intel Xeon).", "Together these used 6.0 vCPU-hours."]}}